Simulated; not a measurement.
{"formula": "ZnS", "space_group": "F-43m", "property": "surface energy and band edges", "of": {"face": "(2 1 1)", "terminations": ["half a plane of ZnS, with ZnS at 1.10 Å beneath it as cut", "half a plane of ZnS, with ZnS at 1.10 Å beneath it as cut"]}, "method": {"name": "r²SCAN on a slab", "program": "dft"}, "notes": ["The cut leaves half of one plane on each side, and a face that ends in a whole plane can have very different values.", "The cut breaks 11.2 Zn–S (2.33 Å) bonds per nm², for the two new faces together.", "The slab's two sides end in the same planes, but their atoms may lie differently, so its energy and stress are their means, and any pair of numbers has one for each.", "The slab is bare and stoichiometric. A learned potential (PET-OMat) chose its cut.", "The remaining notes are on the crystal's structure and ground state.", "The gap in r²SCAN is typically 20 to 30% too narrow, by our tests."], "caution": "Some of these results are doubtful; see the notes after them.", "values": {"mean_surface_energy_J_per_m2": null, "ionisation_energy_eV": null, "electron_affinity_eV": null}, "structure": {"cell": {"a": 5.39}, "sites": [["Zn", "4a", 0, 0, 0], ["S", "4c", 0.25, 0.25, 0.25]], "relaxed_in": "r²SCAN", "starting_structure": "a measured one from the Crystallography Open Database", "slab": {"atoms": 76, "thickness_A": 20.9, "surface_cell": {"a": 7.62, "b": 9.34, "gamma": 90.0}}}, "ground_state": {"method": "r²SCAN", "program": "dft", "energy_above_hull_meV_per_atom": 0, "magnetic_order": "none"}, "notes_on_the_results": {"notes": ["As cut, the slab has an electric field inside, from a polar cut or from charge that passes between its sides, and it wasn't relaxed. Another termination of this face needn't have one. Such a field tilts a slab's levels, and makes its energy depend on its thickness. So its figures are unreliable, and none is given as a value."], "on_the_method": {"known_error": "None applies, since it gives no value."}}, "run_times": {"this_property": ["The learned potential PET-OMat, screening and relaxations of candidate slabs, 4 runs (at most 128 atoms): from 23 s (1 face) to 78 s (7 faces) on 16 vCPUs (AMD EPYC), summing to 3.9 min.", "r²SCAN relaxation in a fixed cell, 2 runs (cell with vacuum, 3 steps): 36 s (24 atoms, 9 k-points) and 64 s (16 atoms, 15 k-points) on 4 vCPUs.", "r²SCAN relaxation in a fixed cell, 2 runs (cell with vacuum): 12 s (32 atoms, 9 k-points, 2 steps) and 43 s (22 atoms, 15 k-points, 3 steps) on 16 vCPUs.", "r²SCAN single point, 10 runs: from 3 s (2 atoms, 312 k-points) to 48 s (24 atoms, 16 k-points, cell with vacuum) on 4 vCPUs, summing to 3.1 min.", "r²SCAN single point, 6 runs: from 15 s (4 atoms, 2,832 k-points) to 11 min (76 atoms, 48 k-points, cell with vacuum) on 16 vCPUs (AMD EPYC), summing to 18 min.", "r²SCAN single point with band energies, 2 runs (cell with vacuum): 32 s (22 atoms, 24 k-points, bands at 33 k-points) and 67 s (32 atoms, 16 k-points, bands at 17 k-points) on 16 vCPUs.", "r²SCAN single point with band energies (2 atoms, 6×6×6 k-mesh, bands at 1 k-point): 2 s on 4 vCPUs (Intel Xeon).", "HSE06 single point, 3 runs: from 3 s (2 atoms, 6×6×6 k-mesh) to 92 s (24 atoms, 9 k-points, cell with vacuum) on 16 vCPUs, summing to 3.1 min.", "Together these used 7.8 vCPU-hours.", "These runs were for 4 cuts of its faces together."]}}